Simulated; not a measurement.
{"formula": "Tl3TiF6", "space_group": "Immm", "property": "lattice thermal conductivity", "of": {"temperature_K": 300}, "method": {"name": "harmonic phonons by finite displacements in r²SCAN+U", "program": "Our DFT code for the forces and phonopy 4.13 for the interpolation, with our own scripts for the force constants and sums", "known_error": "In our tests of r²SCAN, 11 of 136 crystals with a measured structure had an imaginary mode, and in 7 crystals whose lowest mode was at 20i to 73i cm⁻¹, VASP's lay within 9 cm⁻¹ of it."}, "notes": ["Wavevectors q are in the reciprocal axes of the conventional cell.", "The vibrations are calculated without spin–orbit coupling, which can shift them with such heavy atoms.", "The remaining notes are on the crystal's structure and ground state.", "In our tests on five chlorides and bromides, the gap in r²SCAN with a U was up to 1.5 eV too narrow. We have tested no fluoride, whose gap may be several eV too narrow.", "With spin–orbit coupling a gap in r²SCAN+U is usually too narrow, so it needn't be nearer the real one than the gap without.", "r²SCAN+U can choose the wrong magnetic order, or give one to a crystal that really has none.", "A U can give moments to a compound with one d electron that really has none, as it does the metal SrVO₃, and VO₂, whose ions really pair.", "With a U, an order of the d orbitals can distort a crystal far more than it really does."], "caution": "Some of these results are doubtful; see the notes after them.", "structure": {"cell": {"a": 5.97, "b": 7.056, "c": 9.308}, "sites": [["Tl", "2a", 0, 0, 0], ["Tl", "4j", 0.5, 0, 0.2869], ["Ti", "2c", 0.5, 0.5, 0], ["F", "4i", 0, 0, 0.2856], ["F", "8n", 0.2518, 0.3158, 0]], "relaxed_in": "r²SCAN+U (U = 1.4 eV on Ti)", "starting_structure": "a calculated one from the Materials Project"}, "values": {"conductivity_W_per_m_K": null}, "ground_state": {"method": "r²SCAN+U", "program": "our DFT code", "energy_above_hull_meV_per_atom": 51, "magnetic_order": "ferromagnetic", "kind_of_order_is_decided_in_this_method": false}, "notes_on_the_results": {"notes": ["No conductivity was calculated, since the Boltzmann equation needs every phonon to be real.", "There are imaginary modes at 5 of the 5 wavevectors that were calculated. The lowest calculated mode is 133i cm⁻¹ at q = (0, 1/2, 1/2). It has 100% of its kinetic energy on F, and moves the atoms mostly along a. F moves furthest. So the crystal would distort at 0 K, unless zero-point motion prevents it. Heat can make such a structure stable, which harmonic phonons can't show.", "Its d or f orbitals are ordered, and how its modes split depends on which of their states the search found.", "The remaining notes are on the crystal's structure and ground state.", "The crystal's relaxation began in space group Fm-3m with 10 atoms in the primitive cell, and didn't keep that symmetry.", "Another structure of this formula, one from the Materials Project in space group Immm too but with its atoms arranged differently, lies 6 meV per atom below the crystal.", "The magnetic order is undecided, since the lowest states are too close to rank with confidence."]}, "run_times": {"this_property": ["Our DFT code, r²SCAN+U single point (10 atoms, 128 k-points, spin-polarised): 20 s on 4 vCPUs (AMD EPYC).", "Our DFT code, r²SCAN+U single point, 47 runs (spin-polarised): from 25 s (10 atoms, 128 k-points) to 70 s (20 atoms, 64 k-points) on 16 vCPUs (AMD EPYC), summing to 37 min.", "Our DFT code, PBEsol+U single point, 4 runs (10 atoms, spin-polarised): from 5 s (32 k-points, light settings) to 8 s (48 k-points) on 4 vCPUs (AMD EPYC), summing to 27 s.", "Our DFT code, PBEsol+U search for the lowest filling of the orbitals, 2 runs (10 atoms, 16 k-points, spin-polarised, light settings): 4 to 24 s each on 4 vCPUs (AMD EPYC).", "Our DFT code, PBEsol+U relaxation (10 atoms, 48 k-points, spin-polarised, 7 steps): 15 s on 4 vCPUs (AMD EPYC).", "Our DFT code, PBEsol+U relaxation (10 atoms, 192 k-points, spin-polarised, 2 steps): 9 s on 16 vCPUs (AMD EPYC).", "Our DFT code, PBEsol+U single point with band energies, 2 runs (10 atoms, 192 k-points, spin-polarised): 11 s (bands at 68 k-points) and 13 s (bands at 73 k-points) on 16 vCPUs (AMD EPYC).", "Our DFT code, PBEsol+U single point with band energies (10 atoms, 192 k-points, bands at 32 k-points, spin-polarised): 18 s on 4 vCPUs (AMD EPYC).", "Our DFT code, PBEsol+U DFPT permittivity and Born charges with their ground state (10 atoms, 75 k-points, further k-points of its own for the field's response, spin-polarised): 48 s on 16 vCPUs (AMD EPYC).", "phonopy, phonon spectrum and thermal properties from given force constants (10 atoms): 4 s on 4 vCPUs (AMD EPYC).", "phonopy, phonon density of states from given force constants (10 atoms): 3 s on 4 vCPUs (AMD EPYC).", "Together these used 10 vCPU-hours."]}}